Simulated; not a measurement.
{"material": "amorphous Zr₅₀Pt₃₅P₁₅", "family": "amorphous metals", "design": {"base": "Zr", "second": "Pt", "second_percent": 35, "third": "P", "third_percent": 15, "fourth": null, "fourth_percent": 0}, "nominal_atomic_percent": {"P": 15.0, "Pt": 35.0, "Zr": 50.0}, "method": "One cell of this glass, which learned potentials quenched from the melt and DFT then relaxed. One cell's values scatter about the glass's. So fast a quench leaves more disorder than a real glass has, and the composition may really crystallise or unmix. VASP then calculated the cells in r²SCAN at one k-point, without spin. A cell counts as relaxed if no force is over 0.15 eV/Å. For the moduli, our DFT code relaxed the atoms of this cell further, to a tolerance of 0.01 eV/Å, in r²SCAN at one k-point, at VASP's volume and with spin treated as in VASP. No atom moved by more than 0.02 Å. Our DFT code then relaxed the atoms again under each of six strains, at ±1%. A cell gives no moduli if an atom then moves by over 0.15 Å. One k-point is coarse for a metal, so a finer mesh could move the moduli either way. The moduli are Voigt's averages, an upper bound. Neighbours are counted within the mean of their solid-angle shells (but within 0.4 Å of the sum of their covalent radii for a pair of B or P with B, Si, P or Ge), and their means are over the atoms. The mean bond length averages each kind of bond's median. The formation energy is from the elements' crystals and molecules, whose runs had their own cutoff and k-meshes, with no correction.", "check_against_measurements": {"summary": "Against measurements on amorphous metals, this method's mean error, and its root-mean-square error in a change, were: density 3% high and 9% (31 cases); Young's modulus 9% low and 17% (58 cases, and 2 with no value). Over amorphous materials of all sorts, they were 1% high and 2% for 50 bond lengths, and 1% high and 13% for 53 coordination numbers. No formation energy or thermal conductivity was compared. Magnetisations were compared almost only for alloys rich in Fe, Co and Ni. The spins start parallel, so a dilute alloy can keep a moment here and really be no ferromagnet, as Co₄₅Y₅₅ did, with 0.12 T. Moduli for which DFT relaxed the atoms under strain, as here, weren't compared with measurements. In those that were, a learned potential proposed how the atoms shift, which relaxes them less fully, and so gives stiffer values. So this record's method is probably further below measured moduli, on average, than that comparison shows.", "properties": {"density": {"bar": "missed, with an error in a change of 9%, against a bar of 5.5% and 80% for predicting no change", "least_change_taken_as_resolved": "10%"}, "Young's modulus": {"bar": "unchecked", "least_change_taken_as_resolved": "22%"}}}, "atoms_in_the_cell": {"P": 16, "Pt": 36, "Zr": 52}, "density_g_per_cm3": 10.3, "youngs_modulus_gpa": 98.425, "mean_coordination": 11.462, "mean_bond_length_angstrom": 2.969, "formation_energy_ev_per_atom": -1.045, "bulk_modulus_gpa": 141.922, "shear_modulus_gpa": 35.547, "failures": [], "structure_from_the_learned_potential": {"cubic_cell_side_angstrom": 12.566, "positions_angstrom": {"P": [[2.594, 8.301, 4.355], [8.513, 8.091, 5.959], [11.209, 6.735, 2.645], [12.161, 1.042, 9.764], [10.735, 6.134, 9.896], [12.024, 0.115, 5.197], [8.341, 5.689, 0.578], [9.245, 4.472, 5.127], [2.25, 5.679, 1.503], [12.101, 10.503, 11.263], [2.416, 8.933, 9.699], [4.564, 9.219, 12.493], [0.462, 8.03, 12.43], [3.479, 11.879, 10.305], [11.708, 3.583, 0.379], [3.579, 2.43, 8.387]], "Pt": [[11.568, 3.343, 7.258], [8.97, 8.069, 12.403], [4.128, 5.345, 6.329], [4.411, 4.77, 0.876], [7.951, 0.846, 8.593], [12.131, 6.027, 7.884], [3.883, 10.447, 4.9], [4.268, 2.268, 12.11], [9.477, 0.224, 5.056], [1.331, 5.229, 10.355], [5.59, 1.644, 7.184], [7.106, 11.579, 10.904], [5.317, 10.132, 7.209], [2.15, 0.778, 0.587], [12.275, 8.523, 6.774], [7.522, 8.664, 10.172], [6.111, 7.512, 3.025], [7.955, 3.43, 9.614], [2.742, 3.599, 2.994], [5.435, 6.538, 10.046], [5.857, 3.105, 4.531], [4.753, 7.92, 5.569], [0.834, 3.759, 5.182], [8.789, 10.549, 2.972], [9.489, 3.724, 12.102], [10.664, 2.031, 1.888], [10.802, 10.399, 8.416], [9.421, 12.128, 0.587], [6.166, 11.694, 2.558], [3.383, 12.079, 2.69], [2.481, 0.143, 5.336], [0.364, 11.232, 6.827], [6.784, 0.991, 0.351], [11.277, 9.028, 3.573], [0.789, 11.305, 1.789], [7.237, 12.049, 6.214]], "Zr": [[5.998, 7.013, 0.226], [10.172, 10.187, 5.742], [6.793, 9.736, 4.697], [0.126, 4.608, 2.685], [4.135, 9.353, 2.411], [2.845, 7.151, 11.886], [4.694, 1.972, 2.177], [0.013, 8.102, 9.865], [8.144, 1.128, 2.709], [6.468, 7.656, 7.779], [1.012, 10.429, 4.287], [7.768, 10.685, 8.343], [0.899, 1.385, 7.28], [5.946, 4.277, 8.049], [11.613, 3.59, 10.131], [8.912, 1.273, 11.107], [9.718, 7.962, 8.306], [2.488, 9.333, 7.035], [5.552, 1.201, 10.003], [0.99, 11.295, 9.382], [1.216, 1.301, 3.197], [9.579, 10.383, 10.855], [4.609, 11.912, 0.121], [3.891, 4.366, 10.43], [6.685, 3.633, 12.159], [4.922, 9.692, 9.94], [3.358, 2.812, 5.611], [3.674, 12.262, 7.743], [5.215, 0.249, 4.789], [8.735, 7.698, 2.553], [7.066, 5.952, 5.284], [3.248, 6.772, 8.468], [10.439, 0.629, 7.76], [9.671, 4.56, 2.562], [11.001, 2.496, 4.703], [11.183, 6.212, 12.537], [11.08, 9.544, 0.879], [7.975, 2.368, 6.087], [10.704, 6.638, 5.303], [1.061, 7.791, 2.314], [1.413, 6.5, 5.819], [3.875, 6.043, 3.633], [6.657, 4.725, 2.537], [12.095, 0.413, 12.362], [2.12, 1.514, 10.373], [1.704, 3.554, 0.092], [11.029, 12.063, 2.867], [9.405, 4.859, 7.765], [2.018, 10.203, 12.143], [7.256, 10.063, 0.668], [8.162, 5.993, 10.453], [1.7, 4.215, 7.934]]}}, "structure_relaxed_by_dft": {"cubic_cell_side_angstrom": 12.55, "positions_angstrom": {"P": [[2.52, 8.255, 4.316], [8.547, 8.146, 5.961], [11.171, 6.774, 2.673], [12.274, 1.071, 9.711], [10.7, 6.034, 9.87], [12.029, 0.115, 5.175], [8.318, 5.682, 0.588], [9.275, 4.495, 5.157], [2.201, 5.719, 1.493], [11.973, 10.527, 10.983], [2.393, 8.899, 9.589], [4.509, 9.224, 12.467], [0.393, 7.986, 12.373], [3.507, 11.847, 10.337], [11.7, 3.665, 0.5], [3.664, 2.481, 8.419]], "Pt": [[11.623, 3.251, 7.333], [8.931, 8.08, 12.39], [4.256, 5.313, 6.232], [4.356, 4.831, 0.904], [7.943, 0.76, 8.563], [12.128, 5.964, 7.856], [3.937, 10.45, 4.825], [4.244, 2.312, 12.132], [9.505, 0.194, 5.113], [1.331, 5.192, 10.375], [5.626, 1.634, 7.207], [6.925, 11.532, 10.768], [5.34, 10.103, 7.181], [2.128, 0.849, 0.632], [12.353, 8.463, 6.863], [7.479, 8.599, 10.127], [6.082, 7.53, 2.998], [7.9, 3.384, 9.656], [2.68, 3.603, 3.025], [5.419, 6.565, 10.014], [5.821, 3.179, 4.548], [4.673, 7.919, 5.539], [0.855, 3.762, 5.227], [8.708, 10.587, 2.919], [9.478, 3.607, 12.19], [10.72, 2.029, 1.945], [10.857, 10.324, 8.566], [9.441, 12.153, 0.601], [6.134, 11.711, 2.567], [3.359, 12.129, 2.725], [2.474, 0.107, 5.402], [0.318, 11.155, 6.769], [6.724, 0.958, 0.369], [11.193, 9.106, 3.456], [0.821, 11.309, 1.705], [7.258, 12.065, 6.169]], "Zr": [[5.961, 7.012, 0.238], [10.325, 10.182, 5.765], [6.78, 9.743, 4.682], [0.117, 4.661, 2.741], [4.082, 9.329, 2.412], [2.823, 7.157, 11.84], [4.663, 2.011, 2.221], [0.038, 7.973, 9.828], [8.156, 1.136, 2.693], [6.465, 7.597, 7.663], [1.041, 10.413, 4.225], [7.791, 10.568, 8.235], [0.929, 1.314, 7.261], [5.995, 4.27, 8.014], [11.59, 3.587, 10.283], [8.779, 1.246, 11.118], [9.7, 7.888, 8.301], [2.587, 9.38, 6.972], [5.58, 1.332, 10.028], [1.122, 11.25, 9.271], [1.209, 1.311, 3.274], [9.4, 10.41, 10.864], [4.514, 11.941, 0.195], [3.929, 4.388, 10.417], [6.679, 3.64, 12.206], [4.904, 9.604, 9.877], [3.37, 2.811, 5.614], [3.76, 12.279, 7.794], [5.206, 0.272, 4.788], [8.728, 7.775, 2.569], [7.112, 5.984, 5.219], [3.201, 6.718, 8.391], [10.453, 0.575, 7.796], [9.683, 4.594, 2.581], [10.976, 2.5, 4.767], [11.053, 6.235, 12.534], [11.046, 9.622, 0.765], [7.951, 2.391, 6.006], [10.762, 6.645, 5.302], [0.994, 7.838, 2.276], [1.464, 6.405, 5.863], [3.876, 6.057, 3.565], [6.697, 4.719, 2.552], [12.065, 0.33, 12.307], [2.177, 1.536, 10.382], [1.682, 3.579, 0.129], [11.03, 12.028, 2.88], [9.462, 4.712, 7.771], [1.911, 10.127, 12.063], [7.173, 10.099, 0.622], [8.151, 5.956, 10.456], [1.732, 4.142, 7.961]]}}, "run_times": ["tight r²SCAN relaxation in our DFT code, 6 runs (96 to 104 atoms): 47 to 149 s each on 16 vCPUs (AMD EPYC, Intel Xeon).", "r²SCAN relaxations in our DFT code at a strain of each sign, 21 runs (96 to 104 atoms): 82 to 312 s each on 16 vCPUs (AMD EPYC, Intel Xeon)."]}